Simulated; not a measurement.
{"formula": "CsBiF4", "space_group": "Cmcm", "property": "effective masses", "method": {"name": "r²SCAN without spin–orbit coupling or phonons, as the bare bands' conductivity masses, averaged over each edge's carriers at 300 K", "program": "The DFT code and BoltzTraP2 26.3.1", "known_error": "Without spin–orbit coupling, masses in compounds of Tl, Pb, Bi, Po or At can be far off, and in our tests on two lead chalcogenides were about four times the measured ones or more."}, "notes": ["A carrier's mass is the harmonic mean over directions.", "The distance to the next band is the least at one k-point, among the states within 0.1 eV of the edge.", "Spin–orbit coupling on its heavy atoms can change the masses markedly.", "Values are capped at 50 mₑ. A heavier mass is only rough, and the interpolation's noise can make it far too light.", "Coordinates of k are in the reciprocal axes of the conventional cell.", "The remaining notes are on the crystal's structure and ground state.", "Without spin–orbit coupling, the gap in r²SCAN of a compound of Pb, Bi or Po can be far wider than the real one, as it is in PbTe and Bi₂Te₃.", "With spin–orbit coupling a gap in r²SCAN is usually too narrow, so it needn't be nearer the real one than the gap without."], "values": {"electron_mass_mₑ": 0.71, "electron_masses_by_direction_mₑ": {"along a": 0.24, "along c": 9.3, "along b": "over 50"}, "electron_density_of_states_mass_mₑ": 3.5, "effective_density_of_conduction_states_at_300_K_per_cm3": 1.7e+20, "conduction_bottom_at": "zone-boundary point k = (0.5, 0.5, 0)", "distance_to_the_next_conduction_band_eV": 0.0, "hole_mass_mₑ": 0.84, "hole_masses_by_direction_mₑ": {"along a": 0.44, "along c": 0.75, "along b": "over 50"}, "hole_density_of_states_mass_mₑ": 1.9, "effective_density_of_valence_states_at_300_K_per_cm3": 6.8e+19, "valence_top_at": "zone-boundary point k = (0.5, 0.5, 0)", "distance_to_the_next_valence_band_eV": 1.48}, "structure": {"cell": {"a": 4.571, "b": 17.946, "c": 6.974}, "sites": [["Cs", "4c", 0, 0.3232, 0.25], ["Bi", "4c", 0, 0.0874, 0.25], ["F", "4a", 0, 0, 0], ["F", "4c", 0, 0.599, 0.25], ["F", "8f", 0, 0.1749, 0.0361]], "relaxed_in": "r²SCAN", "starting_structure": "a calculated one from the Alexandria database"}, "ground_state": {"method": "r²SCAN", "program": "dft", "energy_above_hull_meV_per_atom": 43, "magnetic_order": "none"}, "notes_on_the_results": {"notes": ["Electrons, whose edge lies at the zone-boundary point k = (0.5, 0.5, 0): 0.24 mₑ along a, 9.31 along c and 5400 along b, with a harmonic mean of 0.71. Their density-of-states mass, with all bands and valleys, is 3.55 mₑ. At the edge's own wavevector, the next band lies 0.16 eV higher. Among the states within 0.1 eV of the edge, that vertical distance falls to zero.", "Holes, whose edge lies at the zone-boundary point k = (0.5, 0.5, 0): 0.44 mₑ along a, 0.75 along c and 19000 along b, with a harmonic mean of 0.84. Their density-of-states mass, with all bands and valleys, is 1.94 mₑ. At the edge's own wavevector, the next band lies 1.71 eV lower. Among the states within 0.1 eV of the edge, that vertical distance falls to about 1.48 eV.", "The remaining notes are on the crystal's structure and ground state.", "The crystal lies 43 meV per atom above another structure of this formula, one built by analogy with a form of TlSbF₄, in space group P2_1/c."]}, "run_times": {"this_property": ["r²SCAN single point with band energies, 2 runs (12 atoms, 36 k-points): 7 s (bands at 2 k-points) and 13 s (bands at 42 k-points) on 4 vCPUs (AMD EPYC).", "r²SCAN single point with band energies, 5 runs (12 atoms, 36 k-points): from 5 s (bands at 125 k-points) to 20 s (bands at 320 k-points) on 16 vCPUs, summing to 52 s.", "BoltzTraP2, band interpolation and Boltzmann transport (12 atoms, 3 bands, 558 irreducible k-points): 13 s on 4 vCPUs (Intel Xeon).", "Together these used 16 vCPU-minutes."]}}